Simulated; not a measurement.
{"title": "Ligand's substitution by a radical, on hydroxylated wurtzite ZnO(0001), with 5.6 bridging OH per nm²: first ZnEt₂ binds at O–H and loses Et as C₂H₆; and in this step the radical OH replaces the grafted group's Et, which leaves as a radical", "sort": "ligand's substitution by a radical", "process": "Steps of this sort occur in a plasma's half-cycle of atomic layer deposition. These molecules and this surface are one of many combinations that were calculated for comparison, and need not be a working process.", "equation": "O–ZnEt* + OH → O–Zn(OH)* + Et", "notation": "A star marks what is bound to the surface. The atoms before a grafted atom count the surface's hydrogens that its ligands have taken, and it may be bonded to more. Et is ethyl.", "surface": "hydroxylated wurtzite ZnO(0001), with 5.6 bridging OH per nm², carrying the product of O–H* + ZnEt₂ → O–ZnEt* + C₂H₆. Its Zn atom is bonded to one O and one OH of the face's own", "molecules": ["ZnEt₂, diethylzinc (DEZ)", "OH, hydroxyl radical"], "series": [{"series": "on several surfaces: first ZnEt₂ binds at X–H and loses Et as C₂H₆; and in this step the radical OH replaces the grafted group's Et, which leaves as a radical", "what_changes": "the surface", "here": "hydroxylated wurtzite ZnO(0001), with 5.6 bridging OH per nm²"}, {"series": "on hydroxylated wurtzite ZnO(0001), with 5.6 bridging OH per nm²: first ZnEt₂ binds at O–H and loses Et as C₂H₆; and in this step the radical R replaces the grafted group's Et, which leaves as a radical", "what_changes": "the radical R", "here": "OH"}], "method": {"slab": "The slab was cut from the bulk crystal, with 4 bilayers, of which the lowest 2 are held. It has one OH for every two top Zn, at places that were sought with the learned potential PET-MAD and ranked in r²SCAN+rVV10. Its back has H on half of the O, which fills its bands. The cell has r²SCAN+rVV10's own lattice constants. The slab is undoped, so the field of the crystal's spontaneous polarisation isn't screened by carriers. For this record DFT relaxed all but the 54 held atoms of the slab's 121 (Zn₄₉C₂H₁₆O₅₄), in a periodic cell of 11.17 by 11.17 Å at 120° (1.08 nm²) that is 30 Å high.", "dft": "Plane-wave PAW DFT in our DFT code, with a cutoff of 540 eV (around which the plane waves fade out), the Γ point alone, Gaussian smearing of 0.01 eV and a dipole correction. Each gas is one molecule in a box, at the same cutoff. Structures were converged on r²SCAN+rVV10's own forces, to 0.03 eV/Å unless a doubt says otherwise, by our optimiser, in which a learned potential only chooses the next point. Each energy is then a single point with a search for lower electronic states, magnetic ones included. The values in HSE06-D3(BJ), rev-vdW-DF2 and RPBE are such single points on r²SCAN+rVV10's structures, and not those methods' own minima or saddles. RPBE has no dispersion term, so can put a state that dispersion binds, as it does a large adsorbed molecule, far too high.", "search": "Paths were searched with the potential PET-MAD (PET-MAD-S 1.6, learned from r²SCAN without spin), with D3(BJ) added. From 1 choice of reacting atoms it relaxed 214 poses with the bonds half made, tried to climb from 36 of them to saddles, and drove the bonds from 20 other starts, and found 14 paths, repeats included. 2 of the lowest paths were then tried in DFT. The record gives one that runs downhill from the gas if there is one, and otherwise the lowest, preferring those without side reactions. A lower path, or another reaction altogether, may exist. Any barrier between the gas and the path's start wasn't searched for in DFT.", "zero_point_terms": "They are harmonic, from the vibrations of 13 atoms at and around the reacting bonds, with all the others held. Each is for r²SCAN+rVV10's own states, and needn't suit a method whose value is between others.", "warnings": "The optimiser's points go through the program's interface for dynamics, which can warn of a trajectory's energy whenever the search jumps to an unrelated structure. A real change of electronic state at a given structure shows against its single point, and is then listed as a doubt."}, "known_errors": ["This sort of step hasn't been checked against measurements. Where 17 of our saddles' energies from the gas were set against experiments, mostly for small molecules on silicon and metals, r²SCAN+rVV10 was off by 0.38 eV on average (70% of their mean size), and too low in 16. On the same structures the error was 0.30 eV (55%) in rev-vdW-DF2, 0.28 eV (51%) in RPBE.", "In 97 random steps of this kind, searched with one potential, a second search with twice the tries found a path more than 0.1 eV lower, or one with no barrier, in 16, where barriers averaged 0.9 eV. Three slower ones hadn't ended, and neither search can find a mechanism that wasn't among its routes.", "On our structures, mostly of non-metals, VASP's single points repeated 133 of r²SCAN+rVV10's barriers to 0.008 eV on average (1% of their mean size), and 159 reaction energies to 0.012 eV (1%). A finer k-mesh moved such values by under 0.01 eV on average (under 1%), and by 0.17 eV at most.", "Energies are electronic ones, extrapolated to no smearing, with no zero-point, thermal or entropy terms and no spin–orbit coupling. They hold for this slab and coverage, and the slab's size wasn't varied for this case."], "doubts": ["Some of these results are doubtful; see the notes after them."], "reacting_bonds": {"site_and_mechanism": "at the grafted Zn", "bonds_to_form": ["Zn114–O122"], "bonds_to_break": ["Zn114–C116"]}, "outcome": "No saddle was found. The atoms were dragged into the product's bonding, and fell out of it when they were let go. So as far as it was followed, the step needs only the rise to the products apart. The rest of the way to the gas wasn't calculated.", "values": [{"quantity": "rise with no saddle", "definition": "The energy of the products apart less that of the path's start. r²SCAN+rVV10 found no saddle on the way. The other methods didn't test for one.", "eV": {"r²SCAN+rVV10": 0.69, "HSE06-D3(BJ)": 0.5, "rev-vdW-DF2": 0.74, "RPBE": 0.27}, "agreement": "The slab's 3 methods with dispersion span 0.24 eV, or 35% of r²SCAN+rVV10's value.", "zero_point_term_to_add_eV": {"r²SCAN+rVV10": -0.09}}, {"quantity": "adsorption energy, with the surface already a radical", "definition": "The energy of the path's start less that of the reactants apart. In that state the surface already has unpaired spins, so the gas isn't merely adsorbed. Only places near the reacting sites were searched.", "eV": {"r²SCAN+rVV10": -2.44, "HSE06-D3(BJ)": -2.05, "rev-vdW-DF2": -2.36, "RPBE": -1.83}, "agreement": "The slab's 3 methods with dispersion agree on the sign, and span 0.39 eV, or 16% of r²SCAN+rVV10's value. RPBE, without dispersion, has the same sign as r²SCAN+rVV10.", "zero_point_term_to_add_eV": {"r²SCAN+rVV10": 0.12}}, {"quantity": "reaction energy", "definition": "The energy of the products apart less that of the reactants apart. It's negative where the step releases energy. The surface after was relaxed from this path's end, and may not be in its lowest form.", "eV": {"r²SCAN+rVV10": -1.75, "HSE06-D3(BJ)": -1.55, "rev-vdW-DF2": -1.62, "RPBE": -1.56}, "agreement": "The slab's 3 methods with dispersion agree on the sign, and span 0.20 eV, or 11% of r²SCAN+rVV10's value. RPBE, without dispersion, has the same sign as r²SCAN+rVV10.", "zero_point_term_to_add_eV": {"r²SCAN+rVV10": 0.03}}], "notes": ["A separate search over sites and conformers found no product of this equation alone that lies more than 0.05 eV below this path's."], "states": {"about": "All of these are r²SCAN+rVV10's, unless a key names another method. An atom's number is its place in the cell, and a bonded neighbour is any atom within about 1.3 times the sum of the covalent radii, which at a saddle can be a mere contact. Energies count from the surface before the step, with any arriving gas far away. Stiff vibrations are the harmonic ones above 1300 cm⁻¹, of the atoms around the reacting bonds alone. Atoms' moments are Hirshfeld's. A slab's gap and edges are those of the whole thin slab at its k-points, surface states and underside included, so they aren't the material's own. Where a molecule has no bound empty level, its LUMO is a state of its box. The dipole is the whole cell's, and is positive where its positive end is on top.", "in_order": [{"state": "the surface before the step", "is": "a minimum", "lengths_Å": {"Zn114–C116": 1.96}, "bonded_neighbours_Å": {"Zn114": "O106 1.87, O105 2.02, C116 1.96", "C116": "H121 1.09, H120 1.10, C115 1.53, Zn114 1.96"}, "bader_charges_e": {"Zn114": 1.01, "C116": -0.27}, "gap_eV": {"r²SCAN+rVV10": 1.57, "HSE06-D3(BJ)": 2.75}, "band_edges_from_the_vacuum_eV": {"r²SCAN+rVV10": {"highest_filled": -4.95, "lowest_empty": -3.38}, "HSE06-D3(BJ)": {"highest_filled": -5.64, "lowest_empty": -2.89}}, "dipole_e_Å": -0.09}, {"state": "the arriving gas", "is": "a molecule of HO", "stiff_vibrations_per_cm": [3717], "bonded_neighbours_Å": {"O122": "H123 0.97"}, "bader_charges_e": {"O122": -0.56}, "moments_muB": {"molecule": 1.0, "O122": 0.96}, "homo_lumo_gap_eV": {"r²SCAN+rVV10": 2.34, "HSE06-D3(BJ)": 4.1}}, {"state": "the path's start", "is": "a minimum", "energy_eV": -2.44, "lengths_Å": {"Zn114–O122": 1.95, "Zn114–C116": 2.09}, "bonded_neighbours_Å": {"Zn114": "O106 1.87, O122 1.95, O105 1.98, C116 2.09", "C116": "H121 1.09, H120 1.09, C115 1.50, Zn114 2.09", "O122": "H123 0.96, Zn114 1.95, Zn94 2.00"}, "bader_charges_e": {"Zn114": 1.23, "C116": -0.17, "O122": -1.22, "sum over the atoms from the gas": -0.68}, "moments_muB": {"cell": 1.0, "C116": 0.37, "O106": 0.22, "Zn114": 0.14}, "gap_eV": {"r²SCAN+rVV10": 1.07, "HSE06-D3(BJ)": 2.03}, "dipole_e_Å": 0.06, "other_bonds_since_the_reactants": "Zn94–O122 formed, and Zn94–O106 parted"}, {"state": "the path's end", "is": "no minimum, but the point to which the atoms were dragged", "energy_eV": -1.91, "lengths_Å": {"Zn114–O122": 1.94, "Zn114–C116": 3.76}, "other_bonds_since_the_reactants": "Zn94–O122 formed, and Zn94–O106 parted"}, {"state": "the surface after the step", "is": "a minimum", "lengths_Å": {"Zn114–O122": 1.94}, "stiff_vibrations_per_cm": [3808, 3820], "bonded_neighbours_Å": {"Zn114": "O106 1.82, O105 1.92, O122 1.94", "O122": "H123 0.96, Zn114 1.94, Zn94 2.02"}, "bader_charges_e": {"Zn114": 1.23, "O122": -1.22}, "gap_eV": {"r²SCAN+rVV10": 1.58, "HSE06-D3(BJ)": 2.83}, "band_edges_from_the_vacuum_eV": {"r²SCAN+rVV10": {"highest_filled": -4.9, "lowest_empty": -3.32}, "HSE06-D3(BJ)": {"highest_filled": -5.63, "lowest_empty": -2.8}}, "dipole_e_Å": -0.05, "other_bonds_since_the_reactants": "Zn94–O122 formed, and Zn94–O106 parted"}, {"state": "the leaving gas", "is": "a molecule of C₂H₅", "bonded_neighbours_Å": {"C116": "H121 1.08, H120 1.08, C115 1.48"}, "bader_charges_e": {"C116": -0.07}, "moments_muB": {"molecule": 1.0, "C116": 0.74}, "homo_lumo_gap_eV": {"r²SCAN+rVV10": 3.42, "HSE06-D3(BJ)": 4.01}}]}, "structures": {"about": "Positions in Å of the reacting groups and the atoms that hold them, with the vacuum along +z. The slab is periodic in its plane, so two bonded atoms may be printed a cell apart. The minima and saddles are r²SCAN+rVV10's.", "the path's start": "Zn94 0.90 4.81 15.46; O105 -1.84 3.65 17.35; O106 -0.64 6.83 16.85; Zn114 -0.74 5.23 17.82; C115 -2.99 6.66 19.04; C116 -1.71 6.02 19.49; H117 -3.58 7.02 19.89; H118 -2.78 7.52 18.39; H119 -3.62 5.97 18.48; H120 -1.81 5.11 20.07; H121 -0.96 6.70 19.89; O122 1.02 4.47 17.43; H123 1.06 3.52 17.58", "the surface after the step": "Zn94 0.97 4.77 15.38; O105 -1.85 3.62 17.39; O106 -0.78 6.90 16.96; Zn114 -0.72 5.17 17.51; O122 1.08 4.46 17.38; H123 1.13 3.51 17.55"}, "notes_on_the_results": {"doubts": ["In the path's start the surface's own atoms have moments of 1.0 μB in all, where they had almost none. So an electron has already passed, or a bond has opened, and any value that counts from that state isn't from the unreacted gas."]}, "run_times": ["search for the lowest product with the learned potential PET-MAD and D3(BJ), 2 runs (123 to 129 atoms): 363 to 408 s each on 16 vCPUs (AMD EPYC, Intel Xeon).", "first guesses at the step's saddles with the learned potential PET-MAD and D3(BJ) (129 atoms): 490 s on 16 vCPUs (AMD EPYC).", "relaxations with a learned potential, and not DFT (121 atoms): 71 s on one shared H100.", "checks of the proposed structures with the learned potential PET-MAD and D3(BJ) (129 atoms): 35 s on 8 vCPUs (Intel Xeon).", "r²SCAN+rVV10 relaxation in our DFT code, with the learned potential PET-MAD choosing the steps, 12 runs (114 to 123 atoms): 30 to 572 s each on 16 vCPUs (AMD EPYC, Intel Xeon).", "r²SCAN+rVV10 single point in our DFT code, with a search for lower electronic states, 14 runs (114 to 123 atoms): 41 to 336 s each on 16 vCPUs (AMD EPYC, Intel Xeon, Intel Xeon 6975P-C).", "r²SCAN+rVV10 relaxation of a molecule in our DFT code, with the learned potential PET-MAD choosing the steps, 3 runs (2 to 15 atoms): 30 to 222 s each on 8 vCPUs (AMD EPYC, Intel Xeon).", "r²SCAN+rVV10 single point of a molecule in our DFT code, with a search for lower electronic states, 3 runs (2 to 15 atoms): 20 to 122 s each on 8 vCPUs (AMD EPYC, Intel Xeon).", "search for the step's paths with the learned potential PET-MAD and D3(BJ) (123 atoms): 6,241 s on 16 vCPUs (Intel Xeon).", "r²SCAN+rVV10 search for saddles and their ends in our DFT code, with the learned potential PET-MAD choosing the steps (123 atoms): 3,900 s on 16 vCPUs (AMD EPYC).", "rev-vdW-DF2 single point of a molecule in our DFT code, with a search for lower electronic states, 2 runs (2 to 7 atoms): 20 to 24 s each on 8 vCPUs (AMD EPYC, AMD EPYC 9755).", "RPBE single point of a molecule in our DFT code, with a search for lower electronic states, 2 runs (2 to 7 atoms): 9 to 34 s each on 8 vCPUs (AMD EPYC, Intel Xeon).", "HSE06-D3(BJ) single point of a molecule in our DFT code, with a search for lower electronic states, 2 runs (2 to 7 atoms): 11 to 19 s each on 8 vCPUs (AMD EPYC, AMD EPYC 9755).", "rev-vdW-DF2 single point in our DFT code, with a search for lower electronic states (121 atoms): 44 s on 16 vCPUs (AMD EPYC).", "RPBE single point in our DFT code, with a search for lower electronic states (121 atoms): 44 s on 16 vCPUs (AMD EPYC).", "HSE06-D3(BJ) single point in our DFT code, with a search for lower electronic states (121 atoms): 13 s on one H200.", "rev-vdW-DF2 single points on 2 structures in our DFT code, with a search for lower electronic states (123 atoms): 214 s on 16 vCPUs (Intel Xeon).", "RPBE single points on 2 structures in our DFT code, with a search for lower electronic states (123 atoms): 202 s on 16 vCPUs (Intel Xeon).", "HSE06-D3(BJ) single points on 2 structures in our DFT code, with a search for lower electronic states (123 atoms): 34 s on one H100.", "r²SCAN+rVV10 force constants by finite differences in our DFT code, 3 runs (116 to 123 atoms): 581 to 1,241 s each on 16 vCPUs (AMD EPYC, Intel Xeon).", "r²SCAN+rVV10 force constants by finite differences in our DFT code, 2 runs (2 to 7 atoms): 64 to 489 s each on 8 vCPUs (AMD EPYC, Intel Xeon)."]}